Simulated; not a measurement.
{"formula": "ScAm(BO3)2", "space_group": "R-3", "property": "effective masses", "method": {"name": "r²SCAN without spin–orbit coupling or phonons, as the bare bands' conductivity masses, averaged over each edge's carriers at 300 K", "program": "The DFT code and BoltzTraP2 26.3.1"}, "notes": ["A carrier's mass is the harmonic mean over directions.", "The distance to the next band is the least at one k-point, among the states within 0.1 eV of the edge.", "The masses are averaged over magnetic domains.", "A density-of-states mass is that of one band with both spins which would hold as many carriers.", "The moments are held in their order, which a real crystal may have lost at 300 K. Another order, even of nearly the same energy, can halve or double a heavy mass.", "In reality an actinide's 5f bands are much changed by spin–orbit coupling and by correlation, which are left out, so the figures for any edge that is made of them are only a rough guide.", "Coordinates of k are in the reciprocal axes of the conventional cell.", "The remaining notes are on the crystal's structure and ground state.", "Nearly all the compounds of Am from which the hull is built are copies of like elements' compounds, so a missing competing phase is likelier than usual.", "A partly filled 5f shell has several states in r²SCAN, and a calculation can end in one that is up to 0.1 eV per atom above the lowest, with another gap and another ranking of the magnetic orders. In our tests against measurement, r²SCAN bound trivalent americium too weakly, by about 0.8 eV for each Am atom, and tetravalent by 0.4. So it can make americium divalent where it really isn't.", "The ground state's moments on americium are the spins alone, without the orbital moments that spin–orbit coupling brings. In trivalent americium, the usual kind, the orbital moment cancels the spin, so americium may really have no moment.", "r²SCAN puts the filled 5f levels of americium too high and the empty ones too low, so the real gap may be much wider than r²SCAN's, as it was by 1.5 to 2 eV in our tests of three dioxides.", "With spin–orbit coupling a gap in r²SCAN is usually too narrow, so it needn't be nearer the real one than the gap without.", "r²SCAN can choose the wrong magnetic order, or give one to a crystal that really has none."], "caution": "Some of these results are doubtful; see the notes after them.", "values": {"electron_mass_mₑ": 9.6, "electron_masses_by_direction_mₑ": {"in the ab plane": 8.7, "along c": 12}, "electron_density_of_states_mass_mₑ": 4.7, "effective_density_of_conduction_states_at_300_K_per_cm3": 2.6e+20, "conduction_bottom_at": "zone-boundary point k = (0.5, 0, 0.5)", "distance_to_the_next_conduction_band_of_its_spin_eV": 2.64, "distance_to_the_conduction_bottom_of_the_other_spin_eV": 2.4, "hole_mass_mₑ": 7.2, "hole_masses_by_direction_mₑ": {"in the ab plane": 6.3, "along c": 10}, "hole_density_of_states_mass_mₑ": 5.0, "effective_density_of_valence_states_at_300_K_per_cm3": 2.8e+20, "valence_top_at": "zone-boundary point k = (0, 0.5, 1)", "distance_to_the_next_valence_band_of_its_spin_eV": 0.06, "distance_to_the_valence_top_of_the_other_spin_eV": 2.05}, "structure": {"cell": {"a": 4.93, "c": 16.355}, "sites": [["Sc", "3a", 0, 0, 0], ["Am", "3b", 0, 0, 0.5], ["B", "6c", 0, 0, 0.2576], ["O", "18f", 0.0322, 0.2938, 0.7441]], "relaxed_in": "r²SCAN", "starting_structure": "a guess, made by putting other elements into another crystal's structure, with its cell estimated from like compounds, by learned potentials and a fit to DFT's volumes"}, "ground_state": {"method": "r²SCAN", "program": "dft", "energy_above_hull_meV_per_atom": 23, "magnetic_order": "ferromagnetic", "kind_of_order_is_decided_in_this_method": false}, "notes_on_the_results": {"notes": ["The gap of these bands, 0.53 eV, is well under HSE06's, 3.14, so their edges may be other states than the real ones, or have other shapes.", "The remaining notes are on the crystal's structure and ground state.", "The magnetic order is undecided, since the lowest states are too close to rank with confidence.", "A distortion to a lower symmetry strains the crystal by up to 1.3% and shifts atoms by up to 0.02 Å, which is averaged out in the structure that is given."], "on_the_method": {"known_error": "We have no test on magnets or on bands as narrow as its electrons' and holes', whose masses depend strongly on the functional, and whose real carriers often hop as small polarons."}}, "run_times": {"this_property": ["r²SCAN single point with band energies, 4 runs (10 atoms, 360 k-points, spin-polarised): from 48 s to 58 s (both of those: bands at 320 k-points) on 16 vCPUs (Intel Xeon), summing to 3.5 min.", "BoltzTraP2, band interpolation and Boltzmann transport (10 atoms, 4 bands, 540 irreducible k-points): 4 s on 4 vCPUs (AMD EPYC).", "Together these used 55 vCPU-minutes."]}}